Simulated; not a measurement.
{"formula": "Pb3Zn3(TeO6)(PO4)2", "space_group": "P321", "property": "effective masses", "method": {"name": "r²SCAN without spin–orbit coupling or phonons, as the bare bands' conductivity masses, averaged over each edge's carriers at 300 K", "program": "The DFT code and BoltzTraP2 26.3.1"}, "notes": ["A carrier's mass is the harmonic mean over directions.", "The distance to the next band is the least at one k-point, among the states within 0.1 eV of the edge.", "Spin–orbit coupling on its heavy atoms can change the masses markedly.", "Coordinates of k are in the reciprocal axes of the conventional cell.", "The remaining notes are on the crystal's structure and ground state.", "The gap in r²SCAN is typically 20 to 30% too narrow, by our tests.", "With spin–orbit coupling a gap in r²SCAN is usually too narrow, so it needn't be nearer the real one than the gap without."], "caution": "Some of these results are doubtful; see the notes after them.", "values": {"electron_mass_mₑ": 0.53, "electron_masses_by_direction_mₑ": {"in the ab plane": 0.52, "along c": 0.53}, "electron_density_of_states_mass_mₑ": 0.52, "effective_density_of_conduction_states_at_300_K_per_cm3": 9.3e+18, "conduction_bottom_at": "A", "distance_to_the_next_conduction_band_eV": 1.13, "hole_mass_mₑ": 5.6, "hole_masses_by_direction_mₑ": {"in the ab plane": 5.6, "along c": 5.7}, "hole_density_of_states_mass_mₑ": 7.6, "effective_density_of_valence_states_at_300_K_per_cm3": 5.2e+20, "valence_top_at": "near k = (0, 0, 0.12)", "distance_to_the_next_valence_band_eV": 0.0}, "structure": {"cell": {"a": 8.402, "c": 5.195}, "sites": [["Pb", "3e", 0.4063, 0, 0], ["Zn", "3f", 0.7506, 0, 0.5], ["P", "2d", "1/3", "2/3", 0.4526], ["Te", "1a", 0, 0, 0], ["O", "2d", "1/3", "2/3", 0.7458], ["O", "6g", 0.0923, 0.2165, 0.7883], ["O", "6g", 0.2007, 0.7269, 0.3382]], "relaxed_in": "r²SCAN", "starting_structure": "a measured one from the Crystallography Open Database"}, "ground_state": {"method": "r²SCAN", "program": "dft", "energy_above_hull_meV_per_atom": 0, "magnetic_order": "none"}, "notes_on_the_results": {"on_the_method": {"known_error": "We have no test on bands as narrow as its holes', whose masses depend strongly on the functional, and whose real carriers often hop as small polarons."}}, "run_times": {"this_property": ["r²SCAN single point with band energies, 5 runs (23 atoms, 36 k-points): from 15 s (bands at 31 k-points) to 66 s (bands at 320 k-points) on 16 vCPUs (AMD EPYC), summing to 3.1 min.", "r²SCAN single point with band energies (23 atoms, 36 k-points, bands at 1 k-point): 18 s on 4 vCPUs (AMD EPYC).", "BoltzTraP2, band interpolation and Boltzmann transport (23 atoms, 8 bands, 204 irreducible k-points): 5 s on 4 vCPUs (Intel Xeon).", "Together these used 51 vCPU-minutes."]}}